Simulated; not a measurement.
{"formula": "Gd2Fe3Si5", "space_group": "P4/mnc", "property": "Bader charges", "method": {"name": "r²SCAN, with Bader's analysis of the density", "program": "our DFT code", "known_error": "In our tests on over 100 crystals, our DFT code's and VASP's mean charges of an element differed by 0.01 e in the median, and by about 0.3 e at most, in perchlorates, where our DFT code's match a calculation with all the electrons."}, "notes": ["Sites are numbered by element in the order of the structure's list, and are given only where an element's atoms differ by 0.05 e or more.", "A Bader charge is not an oxidation state: in a salt it's usually smaller, and in an alloy it also counts how the atoms share the space.", "Our own script averages the atoms' charges, and gives any maximum of the density on a bond between two like atoms of a non-metal or metalloid to those atoms.", "Electrons between the atoms, as in an electride, count as an atom's unless the density has a maximum there.", "The remaining notes are on the crystal's structure and ground state.", "r²SCAN puts the magnetic metals Cr, Fe and Co too low in energy beside many of their compounds, so one that has been made can seem unstable, most of all where that element is among its competing phases.", "r²SCAN can give a metal moments that are too large, or that the real one lacks, and can choose the wrong order."], "caution": "The crystal's structure or ground state is in some doubt; see the notes after the results.", "structure": {"cell": {"a": 10.352, "c": 5.547}, "sites": [["Gd", "8h", 0.068, 0.2366, 0], ["Fe", "4d", 0, 0.5, 0.25], ["Fe", "8h", 0.3534, 0.6241, 0], ["Si", "4e", 0, 0, 0.2794], ["Si", "8g", 0.1777, 0.6777, 0.25], ["Si", "8h", 0.1785, 0.4809, 0]], "relaxed_in": "r²SCAN", "starting_structure": "a calculated one from the Open Quantum Materials Database"}, "values": {"mean_charges_e": {"Gd": 1.46, "Fe": -0.36, "Si": -0.36}, "charges_of_unlike_sites_e": {"Si1": -0.48, "Si2": -0.42, "Si3": -0.25}, "mean_basin_volumes_Å3": {"Gd": 16.0, "Fe": 12.8, "Si": 15.6}}, "ground_state": {"method": "r²SCAN", "program": "our DFT code", "energy_above_hull_meV_per_atom": 9, "magnetic_order": "antiferromagnetic", "kind_of_order_is_decided_in_this_method": false}, "notes_on_the_results": {"notes": ["The remaining notes are on the crystal's structure and ground state.", "The magnetic order is undecided, since the lowest states are too close to rank with confidence."]}, "run_times": {"this_property": ["Our DFT code, r²SCAN single point with Bader charges (40 atoms, 160 k-points, spin-polarised): 15 min on 16 vCPUs (AMD EPYC)."]}}